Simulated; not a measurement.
{"formula": "SrCuSb", "space_group": "P6_3/mmc", "property": "Mössbauer parameters", "of": {"nucleus": "121Sb"}, "method": {"name": "r²SCAN+rVV10", "program": "dft", "known_error": "In our tests its isomer shifts missed 16 measured ones by 0.5 mm/s on average, and its quadrupole couplings missed 83 measured ones of various elements, three of them Sb's, by 10% in the median."}, "notes": ["The parameters are for atoms at rest. The coupling is eQVzz, for a tabulated quadrupole moment Q of −543 mb (Stone, IAEA, INDC(NDS)-0833, 2021).", "The isomer shift is against InSb, from the density at the nucleus by a straight line that is fitted to measured shifts. In our tests that line put InSb itself at +0.47 mm/s, and not at zero. How well it ranks similar crystals hasn't been tested.", "Spin–orbit coupling is left out, which can move the gradients at and beside Sb. In our tests it moved some heavy elements' by next to nothing, and Bi's in Bi₂Se₃ by over half."], "caution": "The crystal's structure or ground state is in some doubt; see the notes after the results.", "values": {"sites": {"Sb": {"isomer_shift_mm_per_s": 2.0, "quadrupole_coupling_mm_per_s": 2.69, "Vzz_1e21_V_per_m2": -6.13, "asymmetry": 0, "Vzz_axis": "along c"}}}, "structure": {"cell": {"a": 4.494, "c": 8.807}, "sites": [["Sr", "2a", 0, 0, 0], ["Cu", "2c", "1/3", "2/3", 0.25], ["Sb", "2d", "1/3", "2/3", 0.75]], "relaxed_in": "r²SCAN+rVV10", "starting_structure": "a calculated one from the Materials Project"}, "ground_state": {"method": "r²SCAN+rVV10", "program": "dft", "energy_above_hull_meV_per_atom": 0, "magnetic_order": "none"}, "notes_on_the_results": {"notes": ["By Löwdin's projections, Sb's valence shell holds 1.48 s and 4.11 p electrons, of which the p orbital along the axis of Vzz holds 1.43 electrons, and the two across it 1.34 each on average. These counts move charge from anions to cations, so they compare only between sites with like neighbours, and to about 0.03 electron. So small an imbalance says little about the gradient. In a few test crystals an s electron was worth about −19 mm/s of shift, and a p electron +1.", "The remaining notes are on the crystal's structure and ground state.", "In r²SCAN+rVV10, a gap as narrow as this crystal's is often half the real one, or less."]}, "run_times": {"this_property": ["r²SCAN+rVV10 single point with electric field gradients (6 atoms, 726 k-points): 7 s on 4 vCPUs (AMD EPYC).", "r²SCAN+rVV10 single point (6 atoms, 726 k-points): 8 s on 4 vCPUs (AMD EPYC).", "Together these used 60 vCPU-seconds."]}}